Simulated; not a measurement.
{"what": "The passage of one Nb atom through monolayer h-BN with a single N vacancy.", "series": ["Metals through monolayer h-BN with a single N vacancy (the metal changes)", "Nb through openings in monolayer h-BN (the opening changes)"], "method": "Plane-wave PAW DFT in our DFT code, with a smooth cutoff about 510 eV, Gaussian smearing of 0.01 eV, a dipole correction and a search for lower electronic states at each minimum and top. Structures, and every value that names no other method, are from r²SCAN+rVV10 on Γ alone, at its own lattice constant. The values of HSE06+rVV10, rev-vdW-DF2, RPBE are single points at those structures, and not their own minima or saddles. HSE06's rVV10 has our DFT code's own fitted damping. RPBE has no dispersion. The periodic cell is neutral, with one guest, and the sheet free-standing, with no substrate, metal film or field. Energies are static, with no zero-point or thermal terms, and with collinear spin and no spin–orbit coupling.", "search": "The learned potential PET-MAD-S 1.6 proposed the structures: it dropped the atom on up to ten spots of each face (or of one, where they're alike) and put it at 16 random places in the sheet, all within 2.3 Å of the defect's middle, and relaxed 15 ways through, of which 1 had its minima relaxed in DFT. The minima and tops given here were then relaxed in r²SCAN+rVV10, with every atom free and the cell fixed, the tops by a climbing elastic band. The atom was also dropped into the widest channel in r²SCAN+rVV10 itself. The path is the lowest over all those hops, which may be joined through copies by symmetry. Hops that looked far lower than the highest weren't climbed. No path was tried on which the atom stays behind in place of one of the sheet's, so a lower route may exist.", "lab_check": "The barriers are unchecked, as we found no measured one for a metal's passage through a known opening. Against related measurements, mostly on supported sheets or bulk crystals, r²SCAN+rVV10 missed two of our marks. Taking a top under the free atom's energy plus 0.3 eV as passable, it gave 4 of 5 reported outcomes (3 of them inferred with DFT's help), but not the only one that was blocked, Au at bilayer silica. For K on graphene it gave a binding 46% (0.46 eV) stronger, and a height just over 7% lower, than those on graphite, against marks of 25% and 7%. It met our marks on 6 bond lengths in graphene's holes (1.2% off on average; 4 are EXAFS fits of N-doped carbon powders) and on adatoms' sites and magnetism (5 of 6 right, but not Co's site).", "known_errors": "The search can miss a lower path or minimum. A second one, with other random starts and twice the effort, moved 5 of 58 random cases' barriers by over 0.1 eV: one down by 0.4 eV (53%), and four up by 8 to 14%. Another learned potential led DFT to a barrier over 0.1 eV lower in 2 of 27 (by 4 to 5%), and to such a deeper minimum in 1 of 28 (by 7% of its binding). Cells about twice as large moved 10 barriers by 0.05 eV on average (1.5% of their mean, but 45% of the smallest), and their binding energies by up to 7%, though the cases that depend most on the k-mesh weren't among them. In 4 cases VASP, on the same structures, differed by up to 0.02 eV in the barrier (at most 8%) and up to 0.13 eV in the binding energy (29% of that one).", "definitions": "A minimum counts if the guest has pulled none of the sheet's atoms from its place and lies within 3.1 Å of the defect's axis, or else only where no other was found. A landing is the lowest such one that an atom dropped from that side relaxed into, which can lie within the sheet, or at which the proposed paths stopped at over 0.5 Å from the middle on that side, if the way from there has the same top. A barrier is the path's top over that landing, so it leaves out the energy to get away again afterwards. The binding energy is the free atom's and the empty sheet's, less that of the deepest minimum that counts, which needn't lie on the path. A height is over the sheet's middle plane, as that lies about the atom. The solid metal is bcc Nb.", "empty_sheet": {"cell": "B36N35", "unstrained_lattice_constant_A": 2.499, "faces_are_alike": false, "widest_straight_channel_radius_to_the_nuclei_A": 1.39, "buckling_A": 0.49, "cell_moment_muB": {"r²SCAN+rVV10": 1.0, "HSE06+rVV10": 1.0, "rev-vdW-DF2": 1.0, "RPBE": 1.0}, "highest_filled_and_lowest_empty_level_from_the_upper_vacuum_eV": {"r²SCAN+rVV10": [-3.67, -2.22], "HSE06+rVV10": [-3.92, -2.13]}, "about": "This is the lowest form that was found from starts near the plain cut. One whose atoms have hopped to other sites could be lower.", "largest_move_as_the_opening_relaxed_A": 0.35}, "free_atom_moment_muB": {"r²SCAN+rVV10": 5.0, "HSE06+rVV10": 5.0, "rev-vdW-DF2": 5.0, "RPBE": 5.0}, "outcome": "A trap lies on the path, out of which the atom has to climb about 3.5 eV in r²SCAN+rVV10, more than the barrier from above.", "energies": {"barrier_from_above_eV": {"r²SCAN+rVV10": 2.71, "HSE06+rVV10": 2.86, "rev-vdW-DF2": 2.73, "RPBE": 2.75}, "barrier_from_below_eV": {"r²SCAN+rVV10": 2.71, "HSE06+rVV10": 2.85, "rev-vdW-DF2": 2.73, "RPBE": 2.75}, "binding_energy_eV": {"r²SCAN+rVV10": 3.82, "HSE06+rVV10": 4.0, "rev-vdW-DF2": 4.29, "RPBE": 3.47}, "top_over_the_free_atom_eV": {"r²SCAN+rVV10": -1.11, "HSE06+rVV10": -1.14, "rev-vdW-DF2": -1.56, "RPBE": -0.72}, "deepest_minimum_over_the_solid_metal_eV": {"r²SCAN+rVV10": 2.94}, "top_over_the_solid_metal_eV": {"r²SCAN+rVV10": 5.65}, "deepest_minimum_over_an_adatom_on_the_perfect_sheet_eV": {"r²SCAN+rVV10": -2.9, "HSE06+rVV10": -3.08, "rev-vdW-DF2": -3.26, "RPBE": -3.0}, "top_over_an_adatom_on_the_perfect_sheet_eV": {"r²SCAN+rVV10": -0.18, "HSE06+rVV10": -0.22, "rev-vdW-DF2": -0.53, "RPBE": -0.26}}, "agreement": {"barrier_from_above": "The 4 functionals span 0.15 eV (6% of r²SCAN+rVV10's value), and agree on the sign.", "binding_energy": "The 4 functionals span 0.82 eV (21% of r²SCAN+rVV10's value), and agree on the sign.", "top_over_the_free_atom": "The 4 functionals span 0.84 eV (76% of r²SCAN+rVV10's value), and agree on the sign."}, "landing_from_above": {"height_A": 1.85, "nearest_neighbours_A": {"B": [2.19, 2.19, 2.2]}, "guest_hirshfeld_moment_muB": 1.51, "guest_bader_charge_e": 0.6, "largest_move_of_a_sheet_atom_A": 0.95, "cell_moment_muB": {"r²SCAN+rVV10": 2.0, "HSE06+rVV10": 2.0, "rev-vdW-DF2": 0.0, "RPBE": 0.0}, "highest_filled_and_lowest_empty_level_from_the_upper_vacuum_eV": {"r²SCAN+rVV10": [-3.86, -2.79], "HSE06+rVV10": [-4.21, -2.57]}}, "landing_from_below": {"height_A": -1.85, "nearest_neighbours_A": {"B": [2.19, 2.2, 2.2]}, "guest_hirshfeld_moment_muB": 1.51, "guest_bader_charge_e": 0.6, "largest_move_of_a_sheet_atom_A": 0.72, "cell_moment_muB": {"r²SCAN+rVV10": 2.0, "HSE06+rVV10": 2.0, "rev-vdW-DF2": 0.0, "RPBE": 0.0}, "highest_filled_and_lowest_empty_level_from_the_upper_vacuum_eV": {"r²SCAN+rVV10": [-4.31, -3.27], "HSE06+rVV10": [-4.72, -3.12]}}, "top_of_the_path": {"height_A": 0.44, "nearest_neighbours_A": {"B": [1.99, 2.07, 2.38, 2.42], "N": [2.0, 2.23, 2.33]}, "guest_hirshfeld_moment_muB": 0.96, "guest_bader_charge_e": 1.31, "sheet_bonds_opened": ["B–N from 1.46 to 3.52 Å"], "largest_move_of_a_sheet_atom_A": 1.57, "cell_moment_muB": {"r²SCAN+rVV10": 2.0, "HSE06+rVV10": 2.0, "rev-vdW-DF2": 2.0, "RPBE": 2.0}, "highest_filled_and_lowest_empty_level_from_the_upper_vacuum_eV": {"r²SCAN+rVV10": [-4.09, -3.12], "HSE06+rVV10": [-4.48, -2.87]}, "energy_of_bending_the_sheet_alone_eV": 6.88}, "lower_minimum_with_an_atom_of_the_sheet_out_of_its_place": {"under_the_deepest_that_counts_eV": 0.74, "height_A": 0.95, "from_the_axis_A": 0.92, "nearest_neighbours_A": {"N": [1.94, 1.94], "B": [1.97, 2.47, 2.47]}, "sheet_bonds_opened": ["B–N from 1.48 to 2.88 Å", "B–N from 1.46 to 2.88 Å"], "sheet_bonds_made": ["B–B from 2.19 to 1.62 Å", "B–B from 2.44 to 1.62 Å"]}, "path": {"about": "From above to below, in r²SCAN+rVV10. Energies count from the landing from above, and the images' include the smearing's entropy.", "steps": [{"minimum_eV": 0.0, "height_A": 1.85, "nearest_neighbours_A": {"B": [2.19, 2.19, 2.2]}}, {"hop": "climbed", "top_eV": 1.8, "images_height_A": [1.85, 1.64, 1.8, 1.43, 1.14, 0.95], "images_eV": [0.0, 0.09, 0.09, 1.8, 0.49, -0.74], "images_cell_moment_muB": [2.0, 0.0, 2.0, 0.0, 0.0, 0.0]}, {"minimum_eV": -0.74, "height_A": 0.95, "nearest_neighbours_A": {"N": [1.94, 1.94], "B": [1.97, 2.47, 2.47]}}, {"hop": "climbed", "top_eV": 2.71, "images_height_A": [0.95, 0.99, 1.37, 0.44, -0.61, -0.8], "images_eV": [-0.74, -0.62, 1.17, 2.71, 1.88, 1.69], "images_cell_moment_muB": [0.0, 0.0, 0.0, 2.0, 2.0, 2.0]}, {"minimum_eV": 1.69, "height_A": -0.8, "nearest_neighbours_A": {"N": [2.01, 2.28, 2.52], "B": [2.09, 2.13, 2.39, 2.54]}}, {"hop": "climbed", "top_eV": 2.06, "images_height_A": [-0.8, -1.08, -1.39, -1.61, -1.59, -1.85], "images_eV": [1.69, 2.07, 1.63, 0.48, 0.06, 0.0], "images_cell_moment_muB": [2.0, 2.0, 0.0, 0.0, 0.0, 2.0]}, {"minimum_eV": 0.0, "height_A": -1.85, "nearest_neighbours_A": {"B": [2.19, 2.2, 2.2]}}], "crosses_this_far_from_the_axis_A": 1.0}, "structures": {"about": "Cartesian positions in Å, from r²SCAN+rVV10, of the guest and of 24 of the sheet's atoms about its way.", "cell": [[14.996, 0.0, 0.0], [-7.498, 12.987, 0.0], [0.0, 0.0, 14.0]], "empty": ["B -1.09 0.70 0.12", "B -2.47 2.87 -0.01", "N -1.21 2.15 -0.03", "B 1.24 -3.60 -0.13", "B 0.00 -1.43 -0.35", "N 1.23 -2.14 -0.17", "B 1.09 0.70 0.12", "N 2.39 0.00 0.14", "B 0.00 2.91 -0.05", "N 1.21 2.15 -0.03", "N 0.00 4.34 -0.08", "B 2.47 -1.44 0.01", "N 3.73 -2.16 0.04", "B 3.68 0.71 0.12", "N 4.96 0.00 0.12", "B 2.47 2.87 -0.01", "N 3.72 2.15 0.07", "N 2.49 4.32 -0.05", "B -3.68 0.71 0.12", "N -2.39 0.00 0.14", "N -3.72 2.15 0.07", "B -1.24 -3.60 -0.13", "B -2.47 -1.44 0.00", "N -1.23 -2.14 -0.17"], "landing_from_above": ["Nb 0.03 0.02 2.17", "B -1.32 0.75 0.61", "B -2.50 2.89 0.12", "N -1.26 2.18 0.31", "B 1.25 -3.61 0.11", "B -0.02 -1.51 0.60", "N 1.26 -2.18 0.31", "B 1.30 0.75 0.53", "N 2.51 0.00 0.21", "B 0.00 2.89 0.20", "N 1.26 2.17 0.20", "N 0.00 4.33 0.03", "B 2.50 -1.44 0.20", "N 3.75 -2.16 0.04", "B 3.75 0.72 0.01", "N 5.00 0.00 -0.07", "B 2.50 2.89 0.01", "N 3.75 2.17 -0.03", "N 2.50 4.33 -0.08", "B -3.75 0.72 0.05", "N -2.51 0.00 0.21", "N -3.75 2.17 0.05", "B -1.25 -3.61 0.04", "B -2.50 -1.44 0.14", "N -1.25 -2.17 0.21"], "landing_from_below": ["Nb 0.00 0.05 -2.17", "B -1.31 0.74 -0.56", "B -2.50 2.89 -0.07", "N -1.26 2.17 -0.27", "B 1.25 -3.61 -0.10", "B 0.00 -1.51 -0.63", "N 1.26 -2.17 -0.28", "B 1.31 0.74 -0.55", "N 2.51 0.00 -0.17", "B 0.00 2.89 -0.22", "N 1.26 2.17 -0.27", "N 0.00 4.33 -0.05", "B 2.50 -1.44 -0.16", "N 3.75 -2.16 0.02", "B 3.75 0.72 0.00", "N 5.00 0.00 0.11", "B 2.50 2.89 -0.06", "N 3.75 2.17 0.01", "N 2.50 4.33 0.02", "B -3.75 0.72 0.00", "N -2.51 0.00 -0.18", "N -3.75 2.17 0.00", "B -1.25 -3.61 -0.10", "B -2.50 -1.44 -0.16", "N -1.26 -2.17 -0.28"], "top_of_the_path": ["Nb 0.64 0.78 0.47", "B -1.42 0.67 0.67", "B -2.48 2.89 0.45", "N -1.22 2.16 0.74", "B 1.27 -3.67 -0.26", "B 0.11 -1.42 -0.39", "N 1.30 -2.25 -0.34", "B 1.16 0.06 -1.31", "N 2.47 -0.10 -0.47", "B 0.07 3.05 0.88", "N 1.36 2.49 1.23", "N 0.00 4.42 0.48", "B 2.54 -1.55 -0.32", "N 3.78 -2.22 -0.21", "B 3.68 0.73 -0.17", "N 4.95 0.00 -0.16", "B 2.51 2.98 0.54", "N 3.67 2.15 0.13", "N 2.51 4.40 0.25", "B -3.80 0.73 0.21", "N -2.57 -0.01 0.28", "N -3.74 2.17 0.31", "B -1.22 -3.57 -0.30", "B -2.47 -1.43 -0.09", "N -1.20 -2.10 -0.33"]}, "run_times": ["relaxation with r²SCAN+rVV10 in our DFT code (2 atoms): 4 s on 8 vCPUs (AMD EPYC).", "starting structures, relaxed by the learned potential PET-MAD-S 1.6 (71 atoms): 65 s on 4 vCPUs (AMD EPYC).", "r²SCAN+rVV10 relaxations in our DFT code, with searches for lower electronic states, 24 runs (71 to 72 atoms): 63 to 543 s each on 16 vCPUs (AMD EPYC, Intel Xeon).", "a search for resting places and paths, by the learned potential PET-MAD-S 1.6 (72 atoms): 1,975 s on 8 vCPUs (AMD EPYC).", "r²SCAN+rVV10 climbing elastic band in our DFT code, with a search for lower electronic states at its top, 3 runs (72 atoms): 1,017 to 1,660 s each on 16 vCPUs (AMD EPYC).", "single points in our DFT code, with searches for lower electronic states, by r²SCAN+rVV10, rev-vdW-DF2, RPBE, 5 runs (1 to 72 atoms): 79 to 380 s each on 16 vCPUs (AMD EPYC).", "HSE06+rVV10 single point in our DFT code, started from r²SCAN+rVV10's, with searches for lower electronic states, 5 runs (1 to 72 atoms): 21 to 34 s each on one H200.", "single points in our DFT code, with searches for lower electronic states, by r²SCAN+rVV10 (71 atoms): 61 s on 16 vCPUs (AMD EPYC).", "r²SCAN+rVV10 relaxation of the solid metal in our DFT code (1 atoms): 13 s on 8 vCPUs (AMD EPYC)."]}